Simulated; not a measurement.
{"material": "ZrC on ZnO(10-10)", "family": "contacts to zinc oxide and gallium oxide", "design": {"semiconductor": "ZnO", "face": "(10-10)", "contact": "ZrC"}, "name": "ZrC on ZnO(10-10)", "semiconductor": "ZnO", "semiconductor_face": "(10-10)", "contact": "ZrC", "contact_structure": "rock salt", "contact_space_group": "Fm-3m", "spin": "none, so any magnetic order is left out", "terminating_element": null, "segregated_element": null, "method": "Periodic cells of alternating semiconductor and contact, each with two interfaces and its own orientation of the contact, which takes the strain. The learned potential PET-MAD chose each cell's endings and arrangement. Our DFT code then relaxed all but the semiconductor's middle in r²SCAN (PAW, 480 eV). A barrier joins r²SCAN's Fermi level to the bulk's HSE06 band edges through the electrostatic potential in that middle, with spin–orbit coupling in the valence edge. It and the interface energy are means of the cell's two interfaces. The interface energy is against the bulk semiconductor and the strained contact, whose strain energy is the learned potential's, at the chemical potentials given, which are in the middle of any range that is left free, and against the pure element for any added atoms. That with no reservoir has each cell at the potentials that favour it least, of those that the two crystals allow. A relaxation has settled once its forces are under 0.12 eV/Å and the next step promises under 0.03 eV, or once they are under 0.35 eV/Å and two steps have gained under 0.03 eV.", "check_against_measurements": {"summary": "This method failed its comparison with measurements on such contacts. Against published electron barriers of 28 contacts on ZnO and β-Ga₂O₃, it was 0.57 eV off (root mean square), and 0.28 eV too low on average. The difference between two contacts was 0.75 eV off, which is worse than the 0.25 eV of predicting none, as it makes barriers vary with the metal far more than measured ones do. Compounds and interface energies are unchecked. That comparison came before the search was made to favour stoichiometric faces, and a rerun of most of its cases was still worse than predicting none. The calculated gaps of ZnO and β-Ga₂O₃ are only 2.50 and 4.19 eV, against a measured 3.35 (as quoted in Allen's thesis, University of Canterbury, 2008) and 4.88 (as quoted by Mock et al., Physical Review B 96, 245205, 2017), so hole barriers are probably too low. So these values are this method's, and aren't known to be a real contact's.", "properties": {}}, "notes": ["every interface is clean and at 0 K; the search lets the outer 3 to 4 Å of each crystal mix, which for a reactive metal can take up most or all of the contact, as that may be only 11 Å thick", "the search is short and can miss the lowest arrangement, and the barriers have no image lowering or band bending", "the k-mesh is shifted to leave out the zone's centre, so states at a band's very edge aren't sampled; a negative barrier means that the Fermi level lies in the band, and its size is rough", "VASP supplied the band edges' small steps from the k-mesh to the true extrema, and the spin–orbit shift", "in choosing the cells, any more or less O than a stoichiometric face has was priced at whichever end of the semiconductor's range of chemical potentials favours it least"], "caution": "Some of these results are doubtful; see the notes after them.", "electron_barrier_eV": -0.04, "hole_barrier_eV": 2.54, "hse06_band_gap_eV": 2.5, "interface_energy_J_per_m2": -0.59, "interface_energy_with_no_reservoir_J_per_m2": 0.84, "values_are": "means over the cells", "cells_without_a_result": 0, "barrier_standard_error_eV": 0.34, "barrier_standard_error_is": "from the difference between a cell's two interfaces", "chemical_potentials_against_the_elements_eV": {"Zn": -1.64, "O": -1.64, "Zr": -1.07, "C": -1.07}, "cells": [{"contact_face": "(100)", "contact_strains_percent": [4.6, -2.8], "area_angstrom2": 67.7, "formula": "C30O72Zn71Zr38", "electron_barrier_eV": -0.03, "hole_barrier_eV": 2.53, "interface_energy_J_per_m2": -0.03, "rough_electron_barriers_at_the_semiconductors_upper_and_lower_faces_from_the_field_in_its_middle_eV": [0.54, -0.59], "k_mesh": [4, 4, 1], "largest_force_eV_per_angstrom": 0.064, "relaxation_settled": true, "thickest_mixed_layer_angstrom": 2.5, "contact_atoms": 68, "contact_atoms_over_3.6_angstrom_from_the_semiconductors": 34, "structure_from_the_learned_potential": {"lattice_angstrom": [[6.478, 0.0, 0.0], [0.0, 10.451, 0.0], [-2.925, -4.467, 39.61]], "species": ["Zr", "Zr", "Zr", "Zr", "C", "C", "C", "C", "Zr", "Zr", "C", "C", "O", "Zr", "Zr", "Zr", "Zr", "C", "Zr", "Zr", "C", "C", "C", "O", "Zn", "Zn", "O", "O", "Zr", "Zr", "Zn", "Zn", "O", "O", "Zn", "Zn", "Zn", "Zn", "O", "O", "O", "O", "O", "O", "Zn", "Zn", "Zn", "Zn", "Zn", "Zn", "Zn", "Zn", "O", "O", "O", "O", "O", "O", "O", "O", "Zn", "Zn", "Zn", "Zn", "Zn", "O", "Zn", "O", "Zn", "O", "Zn", "O", "Zn", "O", "Zn", "O", "Zn", "O", "Zn", "O", "Zn", "O", "Zn", "O", "Zn", "O", "Zn", "O", "Zn", "O", "Zn", "O", "Zn", "O", "Zn", "O", "Zn", "O", "Zn", "O", "Zn", "O", "Zn", "O", "Zn", "O", "Zn", "O", "Zn", "O", "Zn", "O", "Zn", "O", "Zn", "O", "Zn", "O", "Zn", "O", "Zn", "O", "Zn", "O", "Zn", "O", "Zn", "O", "Zn", "Zn", "Zn", "O", "Zn", "O", "O", "O", "O", "O", "Zn", "Zn", "O", "Zn", "O", "Zn", "Zn", "Zn", "O", "O", "Zn", "Zn", "O", "O", "O", "O", "Zn", "Zn", "O", "Zn", "O", "Zn", "Zn", "Zn", "Zn", "O", "Zr", "C", "Zr", "Zr", "Zr", "O", "C", "O", "Zr", "O", "Zr", "C", "C", "C", "C", "Zr", "C", "C", "Zr", "Zr", "Zr", "Zr", "Zr", "Zr", "Zr", "Zr", "Zr", "Zr", "Zr", "C", "C", "C", "C", "C", "C", "Zr", "Zr", "Zr", "Zr", "Zr", "Zr", "C", "C", "C", "C", "C", "C"], "cartesian_positions_angstrom": [[3.234, 10.299, -16.938], [3.236, 6.787, -16.918], [-0.003, 6.788, -16.89], [-0.004, 3.365, -16.876], [1.623, 1.593, -16.804], [4.844, 1.591, -16.805], [1.617, 5.068, -16.82], [4.854, 5.067, -16.819], [3.234, 3.34, -16.855], [-0.005, 10.29, -16.834], [4.824, 8.547, -16.769], [1.644, 8.546, -16.772], [3.236, 6.662, -14.668], [1.545, 1.69, -14.596], [4.926, 1.69, -14.594], [4.906, 8.464, -14.559], [1.568, 8.464, -14.561], [-0.002, 10.247, -14.549], [1.602, 5.09, -14.534], [4.871, 5.088, -14.534], [-0.002, 6.872, -14.513], [3.236, 3.362, -14.422], [-0.004, 3.376, -14.4], [3.238, 8.676, -12.927], [3.237, 0.268, -12.809], [-0.001, 0.124, -12.542], [4.828, 4.769, -12.256], [1.646, 4.769, -12.256], [3.239, 3.327, -12.199], [-0.0, 3.393, -12.119], [1.494, 8.788, -11.703], [4.992, 8.785, -11.702], [1.699, 2.683, -10.668], [4.777, 2.683, -10.667], [4.878, 0.61, -10.544], [1.599, 0.61, -10.542], [4.835, 5.644, -10.393], [1.638, 5.645, -10.394], [4.829, 7.602, -10.177], [1.652, 7.603, -10.177], [-0.001, 4.932, -9.589], [3.237, 5.03, -9.495], [3.237, 0.109, -9.45], [-0.002, 0.781, -9.318], [3.241, 8.469, -9.35], [3.238, 3.006, -9.326], [-0.001, 2.79, -9.249], [6.479, 7.952, -9.239], [-0.001, 5.159, -7.515], [-0.001, 0.059, -7.491], [3.238, 5.182, -7.472], [3.238, 10.495, -7.436], [3.239, 3.132, -7.436], [0.0, 8.497, -7.454], [3.24, 8.462, -7.432], [6.477, 3.192, -7.373], [4.869, 5.838, -6.629], [1.608, 5.838, -6.629], [4.86, 0.599, -6.529], [1.615, 0.599, -6.529], [4.849, 7.828, -6.52], [1.63, 7.828, -6.52], [1.621, 2.561, -6.462], [4.856, 2.561, -6.462], [4.859, -0.014, -4.632], [4.86, 8.458, -4.686], [4.861, 5.248, -4.667], [4.856, 3.271, -4.666], [1.618, -0.014, -4.632], [1.618, 8.458, -4.686], [1.617, 5.248, -4.667], [1.622, 3.271, -4.666], [3.239, 7.846, -3.74], [3.239, 5.866, -3.74], [3.239, 2.62, -3.74], [3.239, 0.64, -3.74], [6.478, 7.846, -3.74], [6.478, 5.866, -3.74], [6.478, 2.62, -3.74], [6.478, 0.64, -3.74], [6.478, 0.008, -1.87], [6.478, 8.479, -1.87], [6.478, 5.233, -1.87], [6.478, 3.253, -1.87], [3.239, 0.008, -1.87], [3.239, 8.479, -1.87], [3.239, 5.233, -1.87], [3.239, 3.253, -1.87], [4.858, 7.846, -0.935], [4.858, 5.866, -0.935], [4.858, 2.62, -0.935], [4.858, 0.64, -0.935], [1.619, 7.846, -0.935], [1.619, 5.866, -0.935], [1.619, 2.62, -0.935], [1.619, 0.64, -0.935], [1.619, 0.008, 0.935], [1.619, 8.479, 0.935], [1.619, 5.233, 0.935], [1.619, 3.253, 0.935], [4.858, 0.008, 0.935], [4.858, 8.479, 0.935], [4.858, 5.233, 0.935], [4.858, 3.253, 0.935], [6.478, 7.846, 1.87], [6.478, 5.866, 1.87], [6.478, 2.62, 1.87], [6.478, 0.64, 1.87], [3.239, 7.846, 1.87], [3.239, 5.866, 1.87], [3.239, 2.62, 1.87], [3.239, 0.64, 1.87], [3.239, 0.008, 3.74], [3.239, 8.479, 3.74], [3.239, 5.233, 3.74], [3.239, 3.253, 3.74], [6.478, 0.008, 3.74], [6.478, 8.479, 3.74], [6.478, 5.233, 3.74], [6.478, 3.253, 3.74], [1.619, 7.836, 4.675], [1.618, 5.857, 4.707], [1.62, 2.628, 4.653], [1.622, 0.649, 4.636], [4.858, 7.843, 4.679], [4.858, 5.866, 4.691], [4.857, 2.626, 4.646], [4.858, 0.648, 4.628], [4.865, 10.42, 6.448], [1.647, 10.435, 6.468], [4.857, 5.239, 6.555], [4.837, 3.263, 6.512], [1.608, 5.235, 6.584], [1.612, 3.257, 6.527], [1.618, 8.452, 6.579], [4.861, 8.442, 6.596], [0.007, 0.635, 7.323], [3.268, 0.626, 7.368], [6.458, 2.617, 7.395], [3.229, 2.608, 7.419], [3.242, 5.858, 7.528], [0.012, 7.805, 7.521], [6.462, 5.843, 7.557], [3.227, 7.827, 7.525], [0.016, 10.322, 9.095], [3.334, 10.349, 9.183], [6.401, 3.298, 9.252], [3.207, 3.3, 9.29], [3.334, 5.307, 9.396], [6.369, 5.288, 9.452], [0.046, 8.386, 9.466], [3.201, 8.398, 9.464], [1.674, 0.644, 9.84], [4.936, 0.649, 9.978], [4.808, 2.617, 10.131], [1.515, 2.526, 10.174], [1.612, 5.834, 10.368], [4.855, 7.867, 10.401], [4.825, 5.922, 10.523], [1.642, 7.839, 10.594], [1.837, 4.35, 11.561], [1.243, 0.13, 11.626], [5.289, 0.728, 11.93], [4.784, 9.172, 12.057], [3.221, 9.293, 13.34], [1.874, 7.472, 13.346], [0.063, 8.866, 13.349], [0.406, 2.526, 13.418], [3.535, 2.57, 13.484], [2.162, 0.928, 13.469], [1.982, 4.174, 13.506], [5.206, 4.136, 13.538], [3.517, 5.864, 13.553], [5.217, 7.206, 13.584], [0.342, 5.755, 13.61], [0.274, 9.311, 15.559], [3.538, 9.334, 15.565], [0.308, 2.331, 15.63], [3.578, 2.36, 15.671], [1.92, 0.634, 15.741], [3.553, 5.839, 15.732], [0.304, 5.814, 15.76], [1.906, 7.576, 15.798], [5.172, 0.591, 15.79], [5.183, 4.068, 15.851], [1.945, 4.106, 15.844], [5.135, 7.569, 15.845], [0.317, 2.339, 18.095], [0.307, 9.313, 18.078], [0.312, 5.832, 18.119], [3.546, 2.344, 18.092], [3.531, 9.322, 18.08], [3.542, 5.835, 18.115], [5.17, 4.078, 18.097], [5.166, 0.594, 18.018], [5.159, 7.581, 18.081], [1.929, 4.084, 18.115], [1.925, 0.6, 18.027], [1.921, 7.582, 18.076], [5.168, 0.595, 20.405], [5.159, 7.587, 20.424], [5.159, 4.082, 20.424], [1.926, 0.595, 20.402], [1.932, 7.586, 20.426], [1.938, 4.083, 20.43], [3.55, 2.342, 20.417], [3.545, 9.316, 20.413], [3.547, 5.825, 20.438], [0.308, 2.334, 20.412], [0.306, 9.315, 20.405], [0.308, 5.828, 20.464]]}, "structure_relaxed_in_r2scan": {"lattice_angstrom": [[6.478, 0.0, 0.0], [0.0, 10.451, 0.0], [-2.902, -4.479, 39.626]], "species": ["Zr", "Zr", "Zr", "Zr", "C", "C", "C", "C", "Zr", "Zr", "C", "C", "O", "Zr", "Zr", "Zr", "Zr", "C", "Zr", "Zr", "C", "C", "C", "O", "Zn", "Zn", "O", "O", "Zr", "Zr", "Zn", "Zn", "O", "O", "Zn", "Zn", "Zn", "Zn", "O", "O", "O", "O", "O", "O", "Zn", "Zn", "Zn", "Zn", "Zn", "Zn", "Zn", "Zn", "O", "O", "O", "O", "O", "O", "O", "O", "Zn", "Zn", "Zn", "Zn", "Zn", "O", "Zn", "O", "Zn", "O", "Zn", "O", "Zn", "O", "Zn", "O", "Zn", "O", "Zn", "O", "Zn", "O", "Zn", "O", "Zn", "O", "Zn", "O", "Zn", "O", "Zn", "O", "Zn", "O", "Zn", "O", "Zn", "O", "Zn", "O", "Zn", "O", "Zn", "O", "Zn", "O", "Zn", "O", "Zn", "O", "Zn", "O", "Zn", "O", "Zn", "O", "Zn", "O", "Zn", "O", "Zn", "O", "Zn", "O", "Zn", "O", "Zn", "O", "Zn", "Zn", "Zn", "O", "Zn", "O", "O", "O", "O", "O", "Zn", "Zn", "O", "Zn", "O", "Zn", "Zn", "Zn", "O", "O", "Zn", "Zn", "O", "O", "O", "O", "Zn", "Zn", "O", "Zn", "O", "Zn", "Zn", "Zn", "Zn", "O", "Zr", "C", "Zr", "Zr", "Zr", "O", "C", "O", "Zr", "O", "Zr", "C", "C", "C", "C", "Zr", "C", "C", "Zr", "Zr", "Zr", "Zr", "Zr", "Zr", "Zr", "Zr", "Zr", "Zr", "Zr", "C", "C", "C", "C", "C", "C", "Zr", "Zr", "Zr", "Zr", "Zr", "Zr", "C", "C", "C", "C", "C", "C"], "cartesian_positions_angstrom": [[3.238, 10.291, -16.905], [3.237, 6.789, -16.89], [-0.002, 6.782, -16.87], [0.002, 3.37, -16.842], [1.623, 1.6, -16.771], [4.853, 1.598, -16.772], [1.621, 5.079, -16.803], [4.854, 5.083, -16.801], [3.236, 3.334, -16.817], [-0.0, 10.308, -16.803], [4.84, 8.543, -16.757], [1.636, 8.541, -16.757], [3.237, 6.687, -14.667], [1.561, 1.709, -14.538], [4.913, 1.709, -14.552], [4.896, 8.449, -14.544], [1.58, 8.452, -14.544], [0.002, 10.238, -14.535], [1.613, 5.074, -14.501], [4.869, 5.066, -14.498], [0.0, 6.896, -14.505], [3.24, 3.392, -14.442], [-0.003, 3.362, -14.412], [3.234, 8.581, -12.815], [3.246, 0.184, -12.914], [-0.007, 0.068, -12.55], [4.834, 4.807, -12.258], [1.639, 4.811, -12.255], [3.229, 3.35, -12.208], [0.006, 3.411, -12.123], [1.475, 8.758, -11.695], [4.993, 8.758, -11.693], [1.713, 2.689, -10.654], [4.761, 2.686, -10.663], [4.91, 0.634, -10.578], [1.564, 0.635, -10.583], [4.833, 5.645, -10.421], [1.641, 5.649, -10.414], [4.826, 7.592, -10.147], [1.647, 7.595, -10.146], [-0.002, 4.935, -9.584], [3.238, 5.045, -9.493], [3.236, 0.1, -9.525], [-0.001, 0.831, -9.293], [3.237, 8.474, -9.362], [3.242, 3.023, -9.335], [0.001, 2.82, -9.245], [6.474, 7.958, -9.235], [-0.001, 5.177, -7.528], [-0.0, 0.076, -7.502], [3.238, 5.202, -7.495], [3.238, 10.529, -7.503], [3.239, 3.148, -7.439], [-0.001, 8.513, -7.445], [3.238, 8.494, -7.433], [6.477, 3.216, -7.356], [4.867, 5.856, -6.622], [1.61, 5.856, -6.623], [4.848, 0.609, -6.535], [1.628, 0.609, -6.534], [4.842, 7.846, -6.526], [1.634, 7.846, -6.526], [1.621, 2.57, -6.468], [4.856, 2.57, -6.467], [4.857, -0.009, -4.653], [4.86, 8.463, -4.675], [4.86, 5.252, -4.685], [4.855, 3.275, -4.655], [1.621, -0.009, -4.653], [1.618, 8.463, -4.675], [1.617, 5.252, -4.686], [1.623, 3.275, -4.655], [3.239, 7.846, -3.74], [3.239, 5.866, -3.74], [3.239, 2.62, -3.74], [3.239, 0.64, -3.74], [6.478, 7.846, -3.74], [6.478, 5.866, -3.74], [6.478, 2.62, -3.74], [6.478, 0.64, -3.74], [6.478, 0.008, -1.87], [6.478, 8.479, -1.87], [6.478, 5.233, -1.87], [6.478, 3.253, -1.87], [3.239, 0.008, -1.87], [3.239, 8.479, -1.87], [3.239, 5.233, -1.87], [3.239, 3.253, -1.87], [4.858, 7.846, -0.935], [4.858, 5.866, -0.935], [4.858, 2.62, -0.935], [4.858, 0.64, -0.935], [1.619, 7.846, -0.935], [1.619, 5.866, -0.935], [1.619, 2.62, -0.935], [1.619, 0.64, -0.935], [1.619, 0.008, 0.935], [1.619, 8.479, 0.935], [1.619, 5.233, 0.935], [1.619, 3.253, 0.935], [4.858, 0.008, 0.935], [4.858, 8.479, 0.935], [4.858, 5.233, 0.935], [4.858, 3.253, 0.935], [6.478, 7.846, 1.87], [6.478, 5.866, 1.87], [6.478, 2.62, 1.87], [6.478, 0.64, 1.87], [3.239, 7.846, 1.87], [3.239, 5.866, 1.87], [3.239, 2.62, 1.87], [3.239, 0.64, 1.87], [3.239, 0.008, 3.74], [3.239, 8.479, 3.74], [3.239, 5.233, 3.74], [3.239, 3.253, 3.74], [6.478, 0.008, 3.74], [6.478, 8.479, 3.74], [6.478, 5.233, 3.74], [6.478, 3.253, 3.74], [1.619, 7.834, 4.681], [1.617, 5.856, 4.701], [1.619, 2.636, 4.685], [1.622, 0.658, 4.611], [4.858, 7.842, 4.685], [4.858, 5.867, 4.682], [4.857, 2.631, 4.671], [4.858, 0.656, 4.601], [4.852, 10.444, 6.44], [1.634, 10.461, 6.463], [4.848, 5.244, 6.565], [4.814, 3.277, 6.517], [1.598, 5.234, 6.598], [1.588, 3.264, 6.546], [1.608, 8.473, 6.555], [4.854, 8.462, 6.569], [-0.005, 0.671, 7.279], [3.256, 0.657, 7.328], [6.423, 2.647, 7.466], [3.215, 2.636, 7.484], [3.231, 5.879, 7.519], [0.004, 7.814, 7.505], [6.452, 5.853, 7.556], [3.219, 7.846, 7.506], [-0.026, 10.369, 9.065], [3.322, 10.392, 9.162], [6.323, 3.325, 9.307], [3.166, 3.346, 9.329], [3.312, 5.346, 9.408], [6.351, 5.305, 9.481], [0.02, 8.42, 9.404], [3.196, 8.431, 9.41], [1.647, 0.676, 9.784], [4.909, 0.686, 9.932], [4.735, 2.658, 10.323], [1.461, 2.536, 10.198], [1.587, 5.892, 10.409], [4.845, 7.916, 10.38], [4.802, 5.972, 10.54], [1.618, 7.93, 10.522], [1.86, 4.368, 11.557], [1.293, 0.066, 11.56], [5.322, 0.71, 11.887], [4.814, 9.149, 12.02], [3.295, 9.252, 13.376], [1.899, 7.5, 13.449], [0.103, 8.915, 13.384], [0.385, 2.531, 13.406], [3.564, 2.55, 13.475], [2.26, 0.799, 13.502], [2.008, 4.181, 13.52], [5.216, 4.123, 13.591], [3.552, 5.831, 13.579], [5.233, 7.287, 13.652], [0.362, 5.768, 13.622], [0.297, 9.287, 15.623], [3.55, 9.306, 15.647], [0.336, 2.322, 15.657], [3.595, 2.349, 15.702], [1.952, 0.631, 15.749], [3.589, 5.824, 15.758], [0.323, 5.806, 15.783], [1.944, 7.58, 15.828], [5.197, 0.582, 15.827], [5.202, 4.061, 15.87], [1.959, 4.088, 15.841], [5.175, 7.538, 15.882], [0.346, 2.331, 18.124], [0.338, 9.307, 18.145], [0.341, 5.817, 18.145], [3.571, 2.337, 18.128], [3.561, 9.31, 18.134], [3.564, 5.816, 18.147], [5.192, 4.074, 18.13], [5.196, 0.588, 18.044], [5.189, 7.57, 18.124], [1.958, 4.077, 18.137], [1.952, 0.597, 18.064], [1.95, 7.574, 18.117], [5.195, 0.585, 20.456], [5.188, 7.57, 20.471], [5.186, 4.071, 20.448], [1.954, 0.587, 20.452], [1.961, 7.575, 20.467], [1.96, 4.069, 20.447], [3.576, 2.337, 20.456], [3.572, 9.306, 20.457], [3.577, 5.818, 20.484], [0.336, 2.323, 20.449], [0.332, 9.311, 20.442], [0.332, 5.82, 20.515]]}}, {"contact_face": "(311)", "contact_strains_percent": [-2.8, -5.4], "area_angstrom2": 67.7, "formula": "C32O63Zn59Zr39", "electron_barrier_eV": -0.06, "hole_barrier_eV": 2.56, "interface_energy_J_per_m2": -1.16, "rough_electron_barriers_at_the_semiconductors_upper_and_lower_faces_from_the_field_in_its_middle_eV": [-0.44, 0.32], "k_mesh": [4, 4, 1], "largest_force_eV_per_angstrom": 0.129, "relaxation_settled": true, "thickest_mixed_layer_angstrom": 2.4, "contact_atoms": 71, "contact_atoms_over_3.6_angstrom_from_the_semiconductors": 36, "structure_from_the_learned_potential": {"lattice_angstrom": [[6.478, 0.0, 0.0], [0.0, 10.451, 0.0], [-2.198, 1.319, 35.138]], "species": ["Zr", "Zr", "Zr", "Zr", "C", "C", "C", "C", "Zr", "Zr", "Zr", "Zr", "C", "C", "C", "C", "Zr", "Zr", "Zr", "Zr", "O", "O", "O", "Zn", "Zn", "Zr", "Zn", "O", "O", "O", "Zr", "Zn", "O", "Zn", "Zn", "Zn", "O", "O", "O", "Zn", "Zn", "O", "O", "O", "O", "O", "Zn", "Zn", "Zn", "Zn", "Zn", "O", "Zn", "O", "Zn", "O", "Zn", "O", "Zn", "O", "Zn", "O", "Zn", "O", "Zn", "O", "Zn", "O", "Zn", "O", "Zn", "O", "Zn", "O", "Zn", "O", "Zn", "O", "Zn", "O", "Zn", "O", "Zn", "O", "Zn", "O", "Zn", "O", "Zn", "O", "Zn", "O", "Zn", "O", "Zn", "O", "Zn", "O", "Zn", "O", "Zn", "O", "Zn", "O", "Zn", "O", "Zn", "O", "Zn", "O", "Zn", "O", "Zn", "O", "Zn", "Zn", "Zn", "Zn", "O", "O", "O", "O", "O", "O", "O", "Zn", "Zn", "Zn", "Zn", "O", "Zn", "Zn", "Zn", "O", "O", "O", "O", "Zn", "Zn", "Zr", "Zn", "O", "O", "O", "O", "Zr", "Zr", "Zr", "Zr", "C", "C", "C", "C", "Zr", "Zr", "Zr", "Zr", "C", "C", "C", "C", "Zr", "Zr", "Zr", "Zr", "C", "C", "C", "C", "Zr", "Zr", "Zr", "Zr", "C", "C", "C", "C", "Zr", "Zr", "Zr", "Zr", "C", "C", "C", "C", "Zr", "Zr", "Zr", "Zr", "C", "C", "C", "C"], "cartesian_positions_angstrom": [[3.253, 7.315, -15.007], [6.501, 7.327, -14.995], [4.873, 2.084, -14.963], [1.633, 2.089, -14.964], [1.63, 8.745, -14.184], [4.881, 8.731, -14.187], [3.255, 3.488, -14.145], [6.49, 3.496, -14.126], [6.494, 10.221, -13.572], [4.892, 4.967, -13.544], [1.622, 4.975, -13.537], [3.25, 10.183, -13.526], [3.249, 6.407, -12.703], [1.617, 1.158, -12.624], [0.033, 6.349, -12.607], [4.893, 1.122, -12.553], [4.888, 7.776, -12.197], [3.247, 2.617, -12.16], [1.655, 7.788, -12.143], [6.491, 2.684, -12.049], [4.778, 3.967, -11.519], [3.276, 9.158, -11.568], [1.736, 3.948, -11.452], [3.316, 5.301, -10.947], [1.361, 0.282, -10.768], [4.819, 10.52, -10.574], [0.15, 5.624, -10.273], [5.136, 8.398, -10.116], [1.493, 7.707, -10.025], [3.168, -0.017, -9.377], [3.306, 8.019, -9.241], [0.318, 9.017, -9.247], [3.545, 6.04, -9.23], [6.007, 2.325, -9.136], [0.019, 5.211, -7.812], [3.187, 0.198, -7.426], [6.427, 3.2, -7.497], [3.237, 3.198, -7.5], [3.258, 8.47, -7.318], [3.287, 5.107, -7.493], [6.412, 10.549, -7.363], [0.042, 8.522, -7.372], [1.61, 5.794, -6.643], [4.946, 5.804, -6.607], [4.807, 0.673, -6.499], [1.566, 0.68, -6.53], [1.629, 2.702, -6.582], [4.785, 2.698, -6.491], [4.963, 7.742, -6.462], [1.576, 7.729, -6.441], [4.854, -0.001, -4.622], [4.862, 8.475, -4.67], [4.867, 5.243, -4.685], [4.859, 3.266, -4.641], [1.62, 0.018, -4.648], [1.623, 8.486, -4.662], [1.614, 5.224, -4.698], [1.615, 3.247, -4.687], [3.239, 7.846, -3.74], [3.239, 5.866, -3.74], [3.239, 2.62, -3.74], [3.239, 0.64, -3.74], [6.478, 7.846, -3.74], [6.478, 5.866, -3.74], [6.478, 2.62, -3.74], [6.478, 0.64, -3.74], [6.478, 0.008, -1.87], [6.478, 8.479, -1.87], [6.478, 5.233, -1.87], [6.478, 3.253, -1.87], [3.239, 0.008, -1.87], [3.239, 8.479, -1.87], [3.239, 5.233, -1.87], [3.239, 3.253, -1.87], [4.858, 7.846, -0.935], [4.858, 5.866, -0.935], [4.858, 2.62, -0.935], [4.858, 0.64, -0.935], [1.619, 7.846, -0.935], [1.619, 5.866, -0.935], [1.619, 2.62, -0.935], [1.619, 0.64, -0.935], [1.619, 0.008, 0.935], [1.619, 8.479, 0.935], [1.619, 5.233, 0.935], [1.619, 3.253, 0.935], [4.858, 0.008, 0.935], [4.858, 8.479, 0.935], [4.858, 5.233, 0.935], [4.858, 3.253, 0.935], [6.478, 7.846, 1.87], [6.478, 5.866, 1.87], [6.478, 2.62, 1.87], [6.478, 0.64, 1.87], [3.239, 7.846, 1.87], [3.239, 5.866, 1.87], [3.239, 2.62, 1.87], [3.239, 0.64, 1.87], [3.239, 0.008, 3.74], [3.239, 8.479, 3.74], [3.239, 5.233, 3.74], [3.239, 3.253, 3.74], [6.478, 0.008, 3.74], [6.478, 8.479, 3.74], [6.478, 5.233, 3.74], [6.478, 3.253, 3.74], [1.616, 7.903, 4.682], [1.614, 5.925, 4.598], [1.63, 2.576, 4.623], [1.611, 0.609, 4.671], [4.857, 7.841, 4.655], [4.867, 5.857, 4.738], [4.865, 2.621, 4.673], [4.846, 0.637, 4.683], [1.664, 5.14, 6.315], [1.522, 10.431, 6.51], [4.746, 10.441, 6.529], [4.878, 5.245, 6.606], [1.809, 3.221, 6.511], [5.022, 3.29, 6.558], [4.795, 8.435, 6.59], [1.519, 8.433, 6.624], [6.361, 0.775, 7.332], [3.129, 0.764, 7.382], [3.172, 5.762, 7.44], [0.196, 2.704, 7.433], [3.19, 7.792, 7.508], [3.433, 2.687, 7.512], [6.368, 7.712, 7.531], [0.138, 5.666, 7.608], [1.685, 5.863, 8.823], [0.115, 0.147, 9.094], [2.887, 10.373, 9.087], [0.852, 3.023, 9.43], [4.167, 3.082, 9.447], [2.578, 7.452, 9.468], [6.006, 7.67, 9.502], [4.526, 8.924, 9.884], [1.212, 8.808, 10.016], [5.767, 4.203, 10.147], [2.551, 3.858, 10.318], [0.968, 5.54, 10.795], [4.375, 5.612, 10.935], [5.881, 0.611, 10.93], [2.652, 0.65, 10.981], [5.932, 7.089, 11.565], [2.737, 7.034, 11.568], [4.252, 1.822, 11.594], [1.028, 1.838, 11.604], [5.88, 3.328, 12.087], [4.3, 8.477, 12.085], [1.095, 8.468, 12.119], [2.646, 3.273, 12.236], [5.909, 9.906, 12.943], [2.674, 9.9, 12.943], [1.05, 4.691, 13.041], [4.284, 4.692, 13.045], [1.037, 0.916, 13.603], [4.296, 0.916, 13.604], [2.675, 6.134, 13.632], [5.917, 6.141, 13.642], [1.061, 7.563, 14.414], [2.665, 2.334, 14.431], [4.3, 7.563, 14.428], [5.903, 2.336, 14.44], [2.676, 9.02, 15.066], [5.914, 9.018, 15.065], [4.291, 3.78, 15.119], [1.048, 3.785, 15.103], [1.053, 10.444, 15.836], [4.293, 10.444, 15.839], [2.673, 5.217, 15.872], [5.913, 5.221, 15.873], [4.294, 6.66, 16.568], [1.056, 6.66, 16.569], [5.912, 1.434, 16.556], [2.672, 1.429, 16.561], [2.676, 8.102, 17.287], [5.915, 8.102, 17.287], [4.292, 2.869, 17.299], [1.055, 2.868, 17.303], [5.912, 4.303, 18.046], [2.675, 4.302, 18.043], [1.055, 9.535, 18.016], [4.296, 9.535, 18.021], [4.294, 5.751, 18.736], [1.058, 5.75, 18.735], [5.918, 0.531, 18.732], [2.673, 0.527, 18.731], [1.056, 1.959, 19.499], [4.294, 1.955, 19.511], [2.679, 7.177, 19.491], [5.913, 7.174, 19.497]]}, "structure_relaxed_in_r2scan": {"lattice_angstrom": [[6.478, 0.0, 0.0], [0.0, 10.451, 0.0], [-2.19, 1.203, 35.183]], "species": ["Zr", "Zr", "Zr", "Zr", "C", "C", "C", "C", "Zr", "Zr", "Zr", "Zr", "C", "C", "C", "C", "Zr", "Zr", "Zr", "Zr", "O", "O", "O", "Zn", "Zn", "Zr", "Zn", "O", "O", "O", "Zr", "Zn", "O", "Zn", "Zn", "Zn", "O", "O", "O", "Zn", "Zn", "O", "O", "O", "O", "O", "Zn", "Zn", "Zn", "Zn", "Zn", "O", "Zn", "O", "Zn", "O", "Zn", "O", "Zn", "O", "Zn", "O", "Zn", "O", "Zn", "O", "Zn", "O", "Zn", "O", "Zn", "O", "Zn", "O", "Zn", "O", "Zn", "O", "Zn", "O", "Zn", "O", "Zn", "O", "Zn", "O", "Zn", "O", "Zn", "O", "Zn", "O", "Zn", "O", "Zn", "O", "Zn", "O", "Zn", "O", "Zn", "O", "Zn", "O", "Zn", "O", "Zn", "O", "Zn", "O", "Zn", "O", "Zn", "O", "Zn", "Zn", "Zn", "Zn", "O", "O", "O", "O", "O", "O", "O", "Zn", "Zn", "Zn", "Zn", "O", "Zn", "Zn", "Zn", "O", "O", "O", "O", "Zn", "Zn", "Zr", "Zn", "O", "O", "O", "O", "Zr", "Zr", "Zr", "Zr", "C", "C", "C", "C", "Zr", "Zr", "Zr", "Zr", "C", "C", "C", "C", "Zr", "Zr", "Zr", "Zr", "C", "C", "C", "C", "Zr", "Zr", "Zr", "Zr", "C", "C", "C", "C", "Zr", "Zr", "Zr", "Zr", "C", "C", "C", "C", "Zr", "Zr", "Zr", "Zr", "C", "C", "C", "C"], "cartesian_positions_angstrom": [[3.256, 7.383, -15.034], [6.502, 7.394, -15.031], [4.876, 2.159, -15.014], [1.635, 2.158, -15.007], [1.637, 8.808, -14.21], [4.881, 8.784, -14.225], [3.259, 3.549, -14.17], [6.494, 3.563, -14.167], [6.5, 10.277, -13.596], [4.895, 5.021, -13.574], [1.627, 5.032, -13.564], [3.263, 10.244, -13.561], [3.252, 6.459, -12.738], [1.63, 1.227, -12.685], [0.03, 6.411, -12.638], [4.892, 1.172, -12.614], [4.882, 7.83, -12.209], [3.247, 2.667, -12.199], [1.656, 7.857, -12.157], [6.5, 2.718, -12.096], [4.783, 4.004, -11.545], [3.274, 9.217, -11.612], [1.732, 3.991, -11.477], [3.338, 5.348, -10.965], [1.362, 0.272, -10.807], [4.863, 10.552, -10.6], [0.177, 5.7, -10.279], [5.099, 8.39, -10.121], [1.482, 7.713, -10.04], [3.194, -0.004, -9.389], [3.286, 8.051, -9.24], [0.28, 9.007, -9.244], [3.534, 6.074, -9.228], [6.107, 2.259, -9.139], [0.018, 5.235, -7.833], [3.188, 0.231, -7.45], [6.437, 3.219, -7.513], [3.231, 3.214, -7.475], [3.25, 8.482, -7.31], [3.281, 5.122, -7.516], [6.405, 10.584, -7.439], [0.031, 8.548, -7.33], [1.608, 5.807, -6.625], [4.941, 5.815, -6.601], [4.804, 0.691, -6.491], [1.565, 0.695, -6.53], [1.618, 2.714, -6.578], [4.803, 2.708, -6.512], [4.951, 7.758, -6.466], [1.568, 7.748, -6.445], [4.856, 0.002, -4.652], [4.859, 8.477, -4.649], [4.869, 5.241, -4.708], [4.86, 3.268, -4.633], [1.618, 0.021, -4.677], [1.623, 8.489, -4.639], [1.611, 5.227, -4.719], [1.614, 3.253, -4.663], [3.239, 7.846, -3.74], [3.239, 5.866, -3.74], [3.239, 2.62, -3.74], [3.239, 0.64, -3.74], [6.478, 7.846, -3.74], [6.478, 5.866, -3.74], [6.478, 2.62, -3.74], [6.478, 0.64, -3.74], [6.478, 0.008, -1.87], [6.478, 8.479, -1.87], [6.478, 5.233, -1.87], [6.478, 3.253, -1.87], [3.239, 0.008, -1.87], [3.239, 8.479, -1.87], [3.239, 5.233, -1.87], [3.239, 3.253, -1.87], [4.858, 7.846, -0.935], [4.858, 5.866, -0.935], [4.858, 2.62, -0.935], [4.858, 0.64, -0.935], [1.619, 7.846, -0.935], [1.619, 5.866, -0.935], [1.619, 2.62, -0.935], [1.619, 0.64, -0.935], [1.619, 0.008, 0.935], [1.619, 8.479, 0.935], [1.619, 5.233, 0.935], [1.619, 3.253, 0.935], [4.858, 0.008, 0.935], [4.858, 8.479, 0.935], [4.858, 5.233, 0.935], [4.858, 3.253, 0.935], [6.478, 7.846, 1.87], [6.478, 5.866, 1.87], [6.478, 2.62, 1.87], [6.478, 0.64, 1.87], [3.239, 7.846, 1.87], [3.239, 5.866, 1.87], [3.239, 2.62, 1.87], [3.239, 0.64, 1.87], [3.239, 0.008, 3.74], [3.239, 8.479, 3.74], [3.239, 5.233, 3.74], [3.239, 3.253, 3.74], [6.478, 0.008, 3.74], [6.478, 8.479, 3.74], [6.478, 5.233, 3.74], [6.478, 3.253, 3.74], [1.616, 7.898, 4.696], [1.615, 5.924, 4.589], [1.631, 2.579, 4.645], [1.61, 0.611, 4.661], [4.856, 7.836, 4.661], [4.863, 5.856, 4.73], [4.866, 2.634, 4.697], [4.846, 0.648, 4.665], [1.645, 5.15, 6.328], [1.516, 10.45, 6.521], [4.736, 10.46, 6.522], [4.85, 5.262, 6.626], [1.809, 3.231, 6.514], [5.032, 3.308, 6.566], [4.784, 8.454, 6.566], [1.52, 8.45, 6.613], [6.359, 0.787, 7.32], [3.127, 0.786, 7.363], [3.138, 5.799, 7.448], [0.204, 2.711, 7.479], [3.198, 7.818, 7.53], [3.438, 2.708, 7.536], [6.353, 7.769, 7.536], [0.126, 5.722, 7.554], [1.601, 5.986, 8.836], [-0.11, 0.093, 9.097], [2.85, 10.405, 9.09], [0.852, 3.071, 9.418], [4.168, 3.138, 9.433], [2.614, 7.513, 9.471], [6.024, 7.659, 9.498], [4.495, 8.902, 9.928], [1.196, 8.856, 10.05], [5.772, 4.241, 10.183], [2.543, 3.861, 10.312], [1.003, 5.568, 10.775], [4.398, 5.651, 10.981], [5.894, 0.651, 10.974], [2.668, 0.687, 10.979], [5.949, 7.116, 11.591], [2.758, 7.054, 11.587], [4.26, 1.843, 11.624], [1.043, 1.848, 11.624], [5.898, 3.356, 12.115], [4.315, 8.505, 12.094], [1.108, 8.495, 12.148], [2.658, 3.299, 12.252], [5.928, 9.927, 12.988], [2.689, 9.915, 12.984], [1.067, 4.704, 13.071], [4.299, 4.71, 13.078], [1.057, 0.938, 13.624], [4.31, 0.947, 13.619], [2.691, 6.152, 13.652], [5.93, 6.162, 13.666], [1.077, 7.57, 14.448], [2.678, 2.338, 14.469], [4.315, 7.571, 14.466], [5.917, 2.337, 14.484], [2.69, 9.03, 15.087], [5.928, 9.029, 15.09], [4.304, 3.781, 15.142], [1.06, 3.796, 15.11], [1.066, 10.432, 15.875], [4.305, 10.432, 15.878], [2.688, 5.21, 15.903], [5.926, 5.211, 15.9], [4.306, 6.651, 16.58], [1.066, 6.65, 16.589], [5.924, 1.424, 16.578], [2.688, 1.42, 16.577], [2.686, 8.082, 17.308], [5.927, 8.081, 17.307], [4.302, 2.85, 17.318], [1.067, 2.848, 17.326], [5.924, 4.279, 18.061], [2.686, 4.277, 18.056], [1.067, 9.508, 18.04], [4.306, 9.509, 18.045], [4.304, 5.723, 18.745], [1.067, 5.721, 18.746], [5.93, 0.499, 18.743], [2.682, 0.497, 18.748], [1.065, 1.921, 19.503], [4.305, 1.909, 19.538], [2.69, 7.135, 19.51], [5.924, 7.133, 19.521]]}}], "notes_on_the_results": {"notes": ["in cells 1 and 2 one or more of the contact's atoms have at least four O neighbours, as in their oxide, which the mixed layer's thickness can miss; the barrier is that of this reacted interface", "at electron barriers under 0.37 eV the Fermi level is inside r²SCAN's own conduction band, whose electrons may hold the barrier up", "in all of its cells the two crystals have mixed, so the interface isn't abrupt: the barrier there is that of the mixed layer found, and not of the contact's own crystal and face, and the interface energy includes the heat of that reaction, as far as this thin cell and short search let it go", "the search could add or remove atoms at the chemical potentials given, as if from a reservoir, and the interface energy includes what that gained; had the two crystals been their only source, with pure elements left over, the same cells would give 0.84 J/m², or less if those elements reacted in turn"]}, "run_times": ["structure search with the learned potential PET-MAD, 2 runs (193 to 211 atoms): 932 to 939 s each on 16 vCPUs (AMD EPYC).", "r²SCAN relaxation in our DFT code, 2 runs (193 to 211 atoms): 409 to 466 s each on 16 vCPUs (AMD EPYC).", "r²SCAN single point in our DFT code (211 atoms): 880 s on 60 vCPUs (Intel Xeon).", "r²SCAN single point in our DFT code (193 atoms): 275 s on 16 vCPUs (AMD EPYC)."]}